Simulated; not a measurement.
{"material": "GaN with Nd on 33.3% of the cation sites, stress-free", "series": ["GaN with 16 X on cation sites, in a cell of 48 formula units, stress-free: the element X changes", "GaN with n Nd on cation sites, in a cell of 48 formula units, stress-free: the number n changes"], "method": "Plane-wave PAW DFT in our DFT code, with static nuclei, in a neutral periodic cell of 48 formula units, Ga32Nd16N48. Structures were searched with the learned potential PET-MAD, which also proposed the steps, and relaxed on r²SCAN+rVV10's forces at the k-point (¼, ¼, ¼). Values in r²SCAN, PBEsol and LDA are each relaxed again in that functional, on its own lattice, and HSE06's are single points on the r²SCAN+rVV10 structures. Energies, gaps and charges are taken on four k-points that include Γ, after a search for lower electronic states, which also tries spin in the main method, and in the others if the gap is narrow. A gap is between the last filled and the first empty level there, a defect's included. The smooth cutoff is centred at 570 eV, or 510 eV in HSE06. The cell's size and c/a are free, and it keeps its hexagonal or cubic shape. The cations are in one fixed quasi-random arrangement. The 4f shell of Nd is held in the core. Coordinations are Hoppe's effective ones, with their weighted bond lengths. The layered structure is the wurtzite's own cell, relaxed with each column's mean buckling held at zero, so it needn't be a minimum. Rock salt and zinc blende have a quasi-random arrangement of their own. Two cells' levels are lined up by the mean electrostatic potential at their N atoms. There is no vibrational, surface or interface energy.", "known_errors": ["The checks against measurements give mean differences, for r²SCAN+rVV10 unless another method is named. Our marks were set beforehand. A value's is in brackets, and changes between compositions or stresses have to be within 50% of their size, with 80% going the right way.", "The lattice constant a, against AlScN and GaScN films: 0.8% off on 13 values (mark 1%); the changes are 31% off; 9 of 9 go the right way. This met our marks.", "The ratio c/a, against AlScN, AlBN, GaScN and ZnMgO films: 0.9% off on 20 values (mark 1.5%); the changes are 33% off; 12 of 12 go the right way. This met our marks.", "The HSE06 gap, against AlScN, AlBN, AlYN and ZnMgO films: 12% off on 13 values (mark 10%); the changes are 39% off; 7 of 8 go the right way. This missed our marks.", "The dopant's share past which rock salt is lower than wurtzite, against where it first appears in films: 33% off on 4 values (mark 25%). This missed our marks. It's 49% against 35 to 40% in AlScN, 37% against 58% in ZnMgO, and 19% against 30% in AlCrN.", "Other dopants weren't checked, nor the effects of vacancies or strain.", "VASP's r²SCAN+rVV10 differs by 1% on 7 energies (of 339 meV per formula unit on average).", "In undoped crystals, on 33 energies (of 350 meV per formula unit on average), the differences from the RPA are 3% for r²SCAN+rVV10, 5% for r²SCAN, 9% for PBEsol, 6% for LDA and 4% for HSE06.", "A doped cell's stress-free phases are searched twice, the second time harder. So a lower form may remain.", "Another quasi-random arrangement of the dopants changed 36 energies between phases by 5% on average, and 27 meV per formula unit at most."], "energy_over_the_wurtzite_phase_meV_per_formula_unit": {"layered hexagonal (held flat)": {"r²SCAN+rVV10": 300.5, "r²SCAN": 294.3, "PBEsol": 274.1, "LDA": 290.3, "HSE06": 288.2, "methods_agree_on_the_sign": "yes"}, "zinc blende": {"r²SCAN+rVV10": 51.5, "r²SCAN": 52.1, "PBEsol": 51.6, "LDA": 50.6, "HSE06": 59.1, "methods_agree_on_the_sign": "yes"}}, "lowest_of_these": {"r²SCAN+rVV10": "wurtzite", "r²SCAN": "wurtzite", "PBEsol": "wurtzite", "LDA": "wurtzite", "HSE06": "wurtzite"}, "changes": {"from": "GaN, stress-free", "the layered hexagonal (held flat) phase's energy over the wurtzite phase's, in meV per formula unit": {"r²SCAN+rVV10": -189.7, "r²SCAN": -201.1, "PBEsol": -194.0, "LDA": -196.7, "HSE06": -201.5, "methods_agree_on_the_sign": "yes"}, "the zinc blende phase's energy over the wurtzite phase's, in meV per formula unit": {"r²SCAN+rVV10": 37.8, "r²SCAN": 38.1, "PBEsol": 40.0, "LDA": 39.8, "HSE06": 40.2, "methods_agree_on_the_sign": "yes"}, "the wurtzite phase's gap, in eV": {"r²SCAN+rVV10": -0.59, "r²SCAN": -0.57, "PBEsol": -0.51, "LDA": -0.62, "HSE06": -0.68, "methods_agree_on_the_sign": "yes"}, "the wurtzite phase's last filled and first empty levels, in eV": {"HSE06": [-0.29, -0.98]}}, "phases": {"wurtzite": {"search": "PET-MAD relaxed 51 starts, of which 51 kept this phase, and r²SCAN+rVV10 refined 2.", "r²SCAN+rVV10": {"a_A": 3.422, "c_A": 5.446, "c_over_a": 1.592, "mean_u": 0.3838, "least_and_most_buckling_of_a_column_A": [0.29, 0.84], "volume_per_cation_site_A3": 27.61, "by_element": {"Ga": {"coordination": 3.9, "bond_A": 1.978, "bader_charge_e": 1.6}, "Nd": {"coordination": 4.0, "bond_A": 2.322, "bader_charge_e": 1.86}, "N": {"coordination": 3.3, "bond_A": 2.023, "bader_charge_e": -1.69}}}, "r²SCAN": {"a_A": 3.433, "c_A": 5.459}, "PBEsol": {"a_A": 3.425, "c_A": 5.429}, "LDA": {"a_A": 3.391, "c_A": 5.386}, "gap_eV": {"r²SCAN+rVV10": 1.78, "r²SCAN": 1.79, "PBEsol": 1.38, "LDA": 1.51, "HSE06": 2.58}}, "layered hexagonal (held flat)": {"r²SCAN+rVV10": {"a_A": 3.566, "c_A": 5.147, "c_over_a": 1.443, "mean_u": 0.5, "least_and_most_buckling_of_a_column_A": [0.0, 0.0], "volume_per_cation_site_A3": 28.34, "by_element": {"Ga": {"coordination": 3.5, "bond_A": 1.958, "bader_charge_e": 1.59}, "Nd": {"coordination": 4.3, "bond_A": 2.347, "bader_charge_e": 1.89}, "N": {"coordination": 2.9, "bond_A": 1.997, "bader_charge_e": -1.69}}}, "r²SCAN": {"a_A": 3.565, "c_A": 5.233}, "PBEsol": {"a_A": 3.577, "c_A": 5.066}, "LDA": {"a_A": 3.548, "c_A": 5.005}, "gap_eV": {"r²SCAN+rVV10": 1.33, "r²SCAN": 1.34, "PBEsol": 0.98, "LDA": 1.09, "HSE06": 2.12}, "last_filled_and_first_empty_levels'_shifts_from_the_wurtzite_phase_eV": {"HSE06": [0.38, -0.07]}}, "rock salt": {"search": "PET-MAD relaxed 27 starts, of which 0 kept this phase, and r²SCAN+rVV10 refined 2.", "not_found": "In r²SCAN+rVV10 it distorted past our own limit of 0.40 Å rms. It ended 0.92 Å rms from that lattice's sites. That end lies at +286.4 meV per formula unit from the wurtzite phase."}, "zinc blende": {"search": "PET-MAD relaxed 51 starts, of which 51 kept this phase, and r²SCAN+rVV10 refined 2.", "r²SCAN+rVV10": {"a_A": 4.794, "volume_per_cation_site_A3": 27.55, "by_element": {"Ga": {"coordination": 3.9, "bond_A": 1.976, "bader_charge_e": 1.59}, "Nd": {"coordination": 4.0, "bond_A": 2.321, "bader_charge_e": 1.84}, "N": {"coordination": 3.3, "bond_A": 2.02, "bader_charge_e": -1.68}}}, "r²SCAN": {"a_A": 4.809}, "PBEsol": {"a_A": 4.794}, "LDA": {"a_A": 4.749}, "gap_eV": {"r²SCAN+rVV10": 1.93, "r²SCAN": 1.92, "PBEsol": 1.51, "LDA": 1.65, "HSE06": 2.7}, "last_filled_and_first_empty_levels'_shifts_from_the_wurtzite_phase_eV": {"HSE06": [-0.07, 0.06]}}}, "r²SCAN+rVV10_structure_of_the_wurtzite_phase": {"cell_A": [[10.265, 0.0, 0.0], [0.0, 11.853, 0.0], [0.0, 0.0, 10.892]], "fractional_positions": {"Ga": "0.9990 0.0195 0.9926; 0.1687 0.2408 0.9980; 0.9977 0.1549 0.2432; 0.9934 0.0151 0.5018; 0.1426 0.2589 0.5006; 0.9901 0.1724 0.7474; 0.1597 0.4121 0.7513; 0.9927 0.6747 0.2696; 0.1566 0.9313 0.2649; 0.9852 0.4959 0.5179; 0.9878 0.6705 0.7455; 0.1543 0.9202 0.7525; 0.3324 0.1695 0.2648; 0.5100 0.4039 0.2603; 0.5202 0.2493 0.4887; 0.3323 0.4947 0.0132; 0.4980 0.7428 0.9930; 0.5247 0.9220 0.2604; 0.5208 0.7497 0.5059; 0.5124 0.9061 0.7397; 0.8286 0.2442 0.9848; 0.6780 0.1555 0.2642; 0.6852 0.9936 0.5002; 0.8336 0.2481 0.5065; 0.6762 0.1590 0.7336; 0.8291 0.4118 0.7423; 0.6470 0.4985 0.9929; 0.8477 0.9220 0.2621; 0.6839 0.5024 0.5084; 0.8300 0.7509 0.5118; 0.6744 0.6686 0.7403; 0.8438 0.9255 0.7398", "Nd": "0.1515 0.4037 0.2376; 0.9835 0.4884 0.9746; 0.1292 0.7630 0.0176; 0.1539 0.7617 0.4955; 0.3376 0.9903 0.0145; 0.5108 0.2593 0.0190; 0.3529 0.0079 0.4814; 0.3216 0.1595 0.7369; 0.5157 0.4095 0.7433; 0.3498 0.6761 0.2367; 0.3343 0.4864 0.4875; 0.3374 0.6729 0.7626; 0.6725 0.0025 0.9971; 0.8253 0.4049 0.2563; 0.8063 0.7602 0.9873; 0.6814 0.6692 0.2542", "N": "0.0014 0.0006 0.1830; 0.1666 0.2143 0.1786; 0.9893 0.1717 0.4313; 0.1279 0.4142 0.4464; 0.0008 0.0124 0.6836; 0.1333 0.2609 0.6810; 0.9992 0.1789 0.9321; 0.1856 0.4012 0.9463; 0.9834 0.5314 0.1838; 0.1527 0.7659 0.2409; 0.9695 0.6516 0.4495; 0.1465 0.9490 0.4377; 0.9953 0.4997 0.7070; 0.1424 0.7595 0.7148; 0.9755 0.6668 0.9191; 0.1474 0.9404 0.9299; 0.3451 0.0010 0.2385; 0.5090 0.2370 0.2315; 0.3255 0.2086 0.4437; 0.5412 0.4087 0.4403; 0.3327 0.9655 0.6959; 0.5197 0.2255 0.6655; 0.3293 0.1699 0.9461; 0.4844 0.4337 0.9466; 0.3506 0.4763 0.2046; 0.5251 0.7837 0.1648; 0.3572 0.6803 0.4560; 0.5427 0.9011 0.4359; 0.3140 0.4877 0.6964; 0.5284 0.7533 0.6804; 0.3260 0.6616 0.9903; 0.5082 0.8885 0.9151; 0.6830 0.0010 0.2140; 0.8340 0.2229 0.1703; 0.6802 0.1590 0.4439; 0.8334 0.4104 0.4688; 0.6758 0.9965 0.6844; 0.8320 0.2484 0.6862; 0.6775 0.1733 0.9107; 0.7888 0.3999 0.9244; 0.6455 0.4872 0.1723; 0.8615 0.7710 0.1966; 0.6765 0.6633 0.4617; 0.8462 0.9156 0.4472; 0.6941 0.5142 0.6836; 0.8337 0.7590 0.6942; 0.6337 0.6480 0.9199; 0.8583 0.9373 0.9170"}}, "notes_on_the_results": {"doubts": ["In the r²SCAN+rVV10 relaxation's own k-point and electronic state, the zinc blende phase lies at 49.4 meV per formula unit, and not 51.5."]}, "run_times": ["one phase's search with PET-MAD, and its r²SCAN+rVV10 relaxations in our DFT code, 6 runs (96 atoms): 265 to 1,326 s each on 8 vCPUs (AMD EPYC, Intel Xeon).", "one route's r²SCAN+rVV10 relaxations and elastic bands in our DFT code, with starts and steps from PET-MAD (96 atoms): 950 s on 8 vCPUs (Intel Xeon).", "r²SCAN+rVV10 single points in our DFT code, with a search for lower electronic states and Bader charges (96 atoms): 1,365 s on 8 vCPUs (AMD EPYC 9755).", "the phases, bands and saddle relaxed again in r²SCAN, in our DFT code, with steps from PET-MAD (96 atoms): 546 s on 8 vCPUs (Intel Xeon).", "r²SCAN single points in our DFT code, with a search for lower electronic states (96 atoms): 814 s on 8 vCPUs (Intel Xeon).", "the phases, bands and saddle relaxed again in PBEsol, in our DFT code, with steps from PET-MAD (96 atoms): 349 s on 8 vCPUs (Intel Xeon).", "PBEsol single points in our DFT code, with a search for lower electronic states (96 atoms): 233 s on 8 vCPUs (Intel Xeon).", "the phases, bands and saddle relaxed again in LDA, in our DFT code, with steps from PET-MAD (96 atoms): 592 s on 8 vCPUs (Intel Xeon).", "LDA single points in our DFT code, with a search for lower electronic states (96 atoms): 273 s on 8 vCPUs (Intel Xeon).", "HSE06 single points in our DFT code, with a search for lower electronic states (96 atoms): 1,605 s on 16 vCPUs (AMD EPYC)."]}